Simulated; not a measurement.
{"formula": "Mg3Pt7", "space_group": "C2/m", "property": "electric field gradients and quadrupole couplings", "method": {"name": "r²SCAN", "program": "dft", "known_error": "These runs use's own PAW data, which differ from the ground state's."}, "notes": ["The gradients are for atoms at rest. Vzz is the tensor's principal value of largest size. A coupling is the size of eQVzz/h, for the isotope's tabulated quadrupole moment Q (Stone, IAEA, INDC(NDS)-0833, 2021). A site's number counts its element's sites in the structure's order.", "Spin–orbit coupling is left out, which can move the gradients at and beside Pt. In our tests it moved some heavy elements' by next to nothing, and Bi's in Bi₂Se₃ by over half."], "caution": "Some of these results are doubtful; see the notes after them.", "structure": {"cell": {"a": 14.296, "b": 3.956, "c": 5.543, "beta": 102.69}, "sites": [["Mg", "2a", 0, 0, 0], ["Mg", "4i", 0.194, 0, 0.6065], ["Pt", "2c", 0, 0, 0.5], ["Pt", "4i", 0.2017, 0, 0.1051], ["Pt", "4i", 0.3973, 0, 0.6976], ["Pt", "4i", 0.4, 0, 0.1971]], "relaxed_in": "r²SCAN", "starting_structure": "a calculated one from the Alexandria database"}, "values": {"sites": {"Mg1": {"Vzz_1e21_V_per_m2": 0.15, "asymmetry": 0.88, "isotope": "25Mg", "quadrupole_coupling_size_MHz": 0.723, "highest_NQR_line_MHz": 0.195}, "Mg2": {"Vzz_1e21_V_per_m2": -0.52, "asymmetry": 0.62, "isotope": "25Mg", "quadrupole_coupling_size_MHz": 2.52, "highest_NQR_line_MHz": 0.711}, "Pt1": {"Vzz_1e21_V_per_m2": -7.6, "asymmetry": 0.67, "Vzz_axis": "along b"}, "Pt2": {"Vzz_1e21_V_per_m2": 14.3, "asymmetry": 0.22, "Vzz_axis": "at 32° to its shortest bond (to Mg)"}, "Pt3": {"Vzz_1e21_V_per_m2": -10.5, "asymmetry": 0.73, "Vzz_axis": "at 83° to its shortest bond (to Mg)"}, "Pt4": {"Vzz_1e21_V_per_m2": -7.92, "asymmetry": 0.16, "Vzz_axis": "at 79° to its shortest bond (to Mg)"}}}, "ground_state": {"method": "r²SCAN", "program": "dft", "energy_above_hull_meV_per_atom": 17, "magnetic_order": "none"}, "notes_on_the_results": {"notes": ["By Löwdin's projections in the DFT code, Pt2's d orbitals hold 9.20 electrons, and dxy + dx²−y² − (dxz + dyz)/2 − dz² is −0.09, with z along the axis of Vzz; Pt3's d orbitals hold 9.19 electrons, and dxy + dx²−y² − (dxz + dyz)/2 − dz² is +0.14, with z along the axis of Vzz; Pt4's d orbitals hold 9.13 electrons, and dxy + dx²−y² − (dxz + dyz)/2 − dz² is +0.13, with z along the axis of Vzz. These counts move charge from anions to cations, so they compare only between sites with like neighbours, and to about 0.03 electron. A positive imbalance makes Vzz more positive, but uneven p orbitals, which aren't counted, often outweigh it.", "The gradient at Pt1, Pt2, Pt3 and Pt4 is what is left of large parts that cancel.", "At Mg1 and Mg2, a coarser mesh of k-points may change the gradient by up to a quarter, or by 0.04 × 10²¹ V/m² where it is small.", "We haven't compared a gradient at Pt1, Pt2, Pt3 and Pt4 with measurement, so the known error doesn't cover it.", "Where the asymmetry is near 1, Vzz's sign and axis say little."]}, "run_times": {"this_property": ["r²SCAN single point with electric field gradients (10 atoms, 2,880 k-points): 51 s on 16 vCPUs (Intel Xeon).", "r²SCAN single point with electric field gradients on a coarser k-mesh as a check (10 atoms, 1,440 k-points): 30 s on 16 vCPUs (Intel Xeon).", "r²SCAN single point (10 atoms, 648 k-points): 16 s on 16 vCPUs (AMD EPYC).", "Together these used 26 vCPU-minutes."]}}